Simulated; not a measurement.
{"formula": "CaIr2Si2", "space_group": "I4/mmm", "property": "surface energy and work function", "of": {"face": "(0 0 1)", "termination": "half a plane of Ca, with Si at 1.26 Å beneath it as cut"}, "method": {"name": "r²SCAN on a slab", "program": "dft", "known_error": "In our r²SCAN tests, work functions were 0.2 eV too low on average and up to 0.7 (37 faces of 16 crystals), and five elements' mean surface energies within 21% of measurement; compounds' are untested."}, "notes": ["The surface stress is rough: in our test on one face of a metal, it went from 0.8 to 1.9 N/m with the mesh and the thickness.", "The cut leaves half of one plane on each side, and a face that ends in a whole plane can have very different values.", "The cut breaks 23.9 Ca–Ir (3.22 Å), 23.9 Ca–Si (3.15 Å) and 6.0 Si–Si (2.52 Å) bonds per nm², for the two new faces together.", "The slab is bare and stoichiometric. A learned potential (PET-OMat) chose its cut and starting positions, from which r²SCAN relaxed it. A reconstruction may have been missed, and no other thickness was tried.", "The values leave out spin–orbit coupling."], "values": {"surface_energy_J_per_m2": 1.37, "work_function_eV": 2.12, "tensile_surface_stress_averaged_over_directions_N_per_m": 0.4, "outer_atoms_move_out_from_slab_middle_A": {"Ca": -0.22}}, "structure": {"cell": {"a": 4.087, "c": 9.98}, "sites": [["Ca", "2a", 0, 0, 0], ["Ir", "4d", 0, 0.5, 0.25], ["Si", "4e", 0, 0, 0.3738]], "relaxed_in": "r²SCAN", "starting_structure": "a calculated one from the Open Quantum Materials Database", "slab": {"atoms": 30, "thickness_A": 15.0, "surface_cell": {"a": 5.78, "b": 5.78, "gamma": 90.0}}}, "ground_state": {"method": "r²SCAN", "program": "dft", "energy_above_hull_meV_per_atom": 0, "magnetic_order": "none"}, "notes_on_the_results": {"notes": ["Another cut of this face gives 1.35 J/m², as the mean of its two sides."]}, "run_times": {"this_property": ["The learned potential PET-OMat, first guess at the structure, which DFT may not use (5 atoms): 7 s on 4 vCPUs (AMD EPYC).", "The learned potential PET-OMat, screening and relaxations of candidate slabs, 3 runs (at most 112 atoms): from 26 s (1 face) to 2.1 min (13 faces) on 16 vCPUs, summing to 3.1 min.", "r²SCAN relaxation in a fixed cell, 5 runs (cell with vacuum): from 26 s (15 atoms, 81 k-points, 5 steps) to 2.0 min (40 atoms, 35 k-points, 4 steps) on 16 vCPUs, summing to 5.3 min.", "r²SCAN single point, 4 runs: from 60 s to 1.8 min (both of those: 5 atoms, 2,548 k-points) on 4 vCPUs (Intel Xeon), summing to 5.9 min.", "r²SCAN single point, 6 runs: from 43 s (10 atoms, 1,300 k-points) to 2.6 min (40 atoms, 70 k-points, cell with vacuum) on 16 vCPUs (Intel Xeon), summing to 8.2 min.", "Together these used 4.8 vCPU-hours.", "These runs were for 5 cuts of its faces together."]}}